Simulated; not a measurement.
{"formula": "Na2ZnSn3", "space_group": "Cm", "property": "orbital make-up of the electronic states", "method": {"name": "r²SCAN, with Löwdin's projections of the states", "program": "our DFT code", "known_error": "In our tests on 61 crystals, our DFT code and VASP agreed within 0.05 eV on a centre and 1 point on a share nine times in ten, but another choice of orbitals often changes a share by 10 to 60% of itself, and typically moves a centre by 0.1 eV, or by 0.3 for an early metal's d and 0.7 for a metal's p."}, "notes": ["Our DFT code projects the states on free atoms' orbitals, made orthogonal by Löwdin's method, and our own script averages over energy, so counts and shares are approximate.", "A shell's centre is the mean energy of the middle 80% of its filled states, over all its element's atoms, and its marks are the means around their 10% and 90% points. Its count includes its share of the bonds, so a formally empty shell has one too.", "In our tests against measurement (in arXiv:1505.05245 and arXiv:2007.11150), r²SCAN put the d states of Zn and Cd 1.6 to 3.2 eV too high.", "Energies are from the Fermi level, and states are counted down to −17 eV. A shell may have gaps between its marks, so its centre is a mean and needn't be a level. Weight in a distant band can pull a mark far out, and the centre too.", "Densities of states are of both spins, and are converged to about 5%, except beside narrow peaks and in dips. Those at the Fermi level are averaged over about 0.1 eV, so beside a steep edge they take in its tail.", "The rest of the states lies in shells that aren't named, such as most elements' outer s, or in no orbital, as between the atoms. Most metals' empty p shells aren't projected on, so their neighbours' counts and shares take in part of that weight.", "These states are calculated without spin–orbit coupling, which would split Sn 5p."], "values": {"filled_shells": {"Zn 3d": {"electrons_per_atom": 10.0, "centre_eV": -7.61, "lower_mark_eV": -7.9, "upper_mark_eV": -7.4}, "Sn 5s": {"electrons_per_atom": 1.6, "centre_eV": -7.47, "lower_mark_eV": -9.8, "upper_mark_eV": -3.0}, "Sn 5p": {"electrons_per_atom": 3.1, "centre_eV": -2.76, "lower_mark_eV": -6.8, "upper_mark_eV": -0.8}}, "states_at_the_fermi_level_per_eV_per_atom": 0.2, "mean_states_per_eV_per_atom_in_ranges_from_the_fermi_level": {"−1.5 to 0 eV": 0.35, "−0.3 to 0 eV": 0.18, "0 to 0.3 eV": 0.24, "0 to 1.5 eV": 0.36}, "shares_at_the_fermi_level_percent": {"Sn 5p": 71, "Sn 5s": 11, "the rest": 18}, "states_at_the_fermi_level_per_eV_per_atom_of_its_element": {"Zn 3d": 0.006, "Sn 5s": 0.043, "Sn 5p": 0.28}}, "structure": {"cell": {"a": 11.189, "b": 4.899, "c": 7.917, "beta": 133.73}, "sites": [["Na", "2a", 0, 0, 0], ["Na", "2a", 0.1261, 0, 0.6371], ["Zn", "2a", 0.3884, 0, 0.2251], ["Sn", "2a", 0.4052, 0, 0.5879], ["Sn", "2a", 0.6998, 0, 0.4047], ["Sn", "2a", 0.7329, 0, 0.0604]], "relaxed_in": "r²SCAN", "starting_structure": "a calculated one from the Alexandria database"}, "ground_state": {"method": "r²SCAN", "program": "our DFT code", "energy_above_hull_meV_per_atom": 25, "magnetic_order": "none"}, "notes_on_the_results": {"notes": ["Within 1.5 eV of the Fermi level the density of states, per eV and atom and averaged over about 0.1 eV, is highest (0.58) at −1.00 eV. It stays above half of that from −1.48 to −0.58 eV. Within 1.5 eV of the Fermi level it is lowest (0.17) at −0.25 eV."]}, "run_times": {"this_property": ["Our DFT code, r²SCAN single point with density of states (6 atoms, 9×9×9 k-mesh, 16×16×16 k-mesh for the density of states): 87 s on 16 vCPUs (Intel Xeon)."]}}